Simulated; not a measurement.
{"formula": "Rb2KGaF6", "space_group": "Fm-3m", "property": "band gap", "method": {"name": "HSE06, without phonons or spin–orbit coupling, but for the values that name the coupling", "program": "dft"}, "structure": {"cell": {"a": 8.79}, "sites": [["Rb", "8c", 0.25, 0.25, 0.25], ["K", "4a", 0, 0, 0], ["Ga", "4b", 0.5, 0.5, 0.5], ["F", "24e", 0.2843, 0, 0]], "relaxed_in": "r²SCAN", "starting_structure": "a calculated one from the Materials Project"}, "values": {"band_gap_eV": 8.46, "gap_type": "direct", "valence_top_at": "Γ", "conduction_bottom_at": "Γ", "least_direct_gap_eV": 8.46, "band_gap_with_spin_orbit_eV": 8.45}, "ground_state": {"method": "r²SCAN", "program": "dft", "energy_above_hull_meV_per_atom": 0, "band_gap_eV": 7.11, "magnetic_order": "none"}, "notes_on_the_results": {"notes": ["The gap with spin–orbit coupling is HSE06's, less the 0.01 eV that the coupling takes from the gap in r²SCAN on this structure."], "on_the_method": {"known_error": "In our tests on 19 halides to which it gave over 6 eV, HSE06 was 2 eV narrower than the measured gap on average."}}, "run_times": {"this_property": ["HSE06 single point with band energies (10 atoms, 3×3×3 k-mesh, bands at 3 k-points): 8 s on 16 vCPUs (AMD EPYC).", "r²SCAN+SOC single point with band energies (10 atoms, 4×4×4 k-mesh, with a search for the band edges over many further k-points): 6 s on 16 vCPUs (AMD EPYC).", "Together these used 3.7 vCPU-minutes.", "Of these, the runs added for a study of the band edges with spin–orbit coupling (methods run: r²SCAN+SOC) used 96 vCPU-seconds.", "A calculation may also rest on runs that weren't added for it."]}}